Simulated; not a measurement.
{"material": "amorphous SiO₂/largely crystalline HfO₂ with an oxide layer of 75% Te and 25% La", "family": "dipole layers between amorphous silica and largely crystalline hafnia", "design": {"dopant": "Te", "codopant": "La", "share": 25}, "added_cations_1e14_per_cm2": {"La": 1.81, "Te": 5.44}, "method": "Learned potentials made this structure. NEP89 quenched the two films, and PET-MAD relaxed them, and then, with every mass set to 25 u, melted the middle of the stack at 5000 K, held it at 3200 K for 4.5 ps, cooled it to 1400 K in 9 ps and then to 100 K, and relaxed it. r²SCAN at 500 eV (PAW, Γ point, dipole correction) then relaxed it for up to 12 steps, towards 0.12 eV/Å. Atoms tagged 0 stayed where the potentials put them, and those tagged 2 moved as one body. The undoped stacks' and crystalline oxides' values were calculated beforehand in the DFT code, with the same PAW files. A threshold shift is the vacuum step of a blank, which is the same stack with a layer of HfO₂, less this stack's.", "check_against_measurements": "This method missed its check: for six elements, differences between mean shifts were 0.32 V off, where 0.25 was allowed and predicting no change gives 0.44. That supports a large change's direction, and not its size. The other quantities are unchecked. No measured shift was compared for Te.", "limits": "There is no silicon channel, gate metal or fixed charge, and the layer was put at the interface by hand. The potentials have no explicit long-range electrostatics. PET-MAD's energies favour large dipoles more than r²SCAN's do, so it probably exaggerates differences between layers. The slab's free faces can set its gap. The melt's height is fixed by an assumed volume for each oxide, which the added thickness mostly repeats.", "note": "This is one small glass. Its step scatters from glass to glass by 0.6 to 1.2 V, depending on the layer, so only the mean of many is a prediction. A state's shares are as the DFT code divides it among the atoms, and another division would give other shares.", "zero_of_the_shifts": "The blank only adds HfO₂ to HfO₂, which should shift nothing, yet its vacuum step lies 0.26 ± 0.05 V from that of the stack with no layer, for an unknown cause. So the zero of these shifts is unsure by about that much, and those from the blank were mostly more negative than the measured ones.", "threshold_shift_of_all_cells_V": {"mean": -0.716, "standard_error": 0.081, "cells": 128, "mean_from_the_stack_with_no_layer": -0.451}, "r2SCAN": {"vacuum_step_hafnia_less_silica_eV": -1.491, "slab_gap_eV": 2.939, "highest_filled_state_shares": {"O": 0.73, "Si": 0.0, "Hf": 0.06, "Te": 0.21, "La": 0.0}, "lowest_empty_state_shares": {"O": 0.41, "Si": 0.0, "Hf": 0.09, "Te": 0.49, "La": 0.0}, "threshold_shift_V": -0.453, "largest_force_left_eV_per_angstrom": 0.026, "dopants": {"La": {"effective_coordination_number": 5.0, "oxygen_bond_angstrom": 2.431, "share_of_its_oxygens_on_Si": 0.78, "share_of_its_oxygens_on_Hf": 0.11}, "Te": {"effective_coordination_number": 3.5, "oxygen_bond_angstrom": 1.944, "share_of_its_oxygens_on_Si": 0.23, "share_of_its_oxygens_on_Hf": 0.77}}, "Si_O_Si_bridges": 41, "oxygens_on_one_Si": 14, "O_O_bonds": 0}, "structure_from_the_learned_potentials": {"cell_angstrom": [10.5, 10.5, 30.0], "elements": "O O O O O Si Si O Si Si Si Si O O O O O O Si O O O Si O Si Si O Si Si O O O O O O Si O O O O Si O O O O Si Si Si O O O Si Si Si O O O O O O O Si O O O Si O O Si Si O O Hf Hf O Hf Hf O Hf O O O O O Hf O O O O Hf O O Hf Hf Hf Hf Hf O Hf O O Hf Hf O O O O O O O O Hf O O Hf O Hf O O O O O Hf O O Hf O O O O O Hf O O O O Hf O Hf O O O Hf O O O O O O O O Te O O Te Te Te O O O O La O O Te Te La", "tags": "11100010101011010011110001001100010111001110101101010011110111000111000021212112221112111112212111112221211122222222222121111112212221112112122211111111111111111111111", "positions_angstrom": [[7.726, 0.773, 10.008], [1.467, 9.795, 10.848], [0.288, 7.47, 11.713], [3.056, 2.138, 5.329], [9.836, 2.84, 7.622], [6.588, 8.017, 8.578], [7.297, 9.225, 16.093], [6.633, 6.939, 7.374], [2.886, 10.058, 10.088], [5.746, 5.693, 6.886], [5.458, 3.589, 11.417], [9.728, 3.36, 6.067], [9.445, 9.362, 10.409], [3.728, 0.634, 12.834], [7.892, 8.933, 8.424], [3.178, 1.144, 10.332], [4.562, 0.267, 6.496], [6.863, 2.815, 7.562], [6.756, 6.152, 11.122], [9.509, 2.865, 12.622], [6.695, 3.089, 12.29], [6.497, 7.308, 10.027], [1.737, 2.535, 6.162], [1.404, 1.349, 7.239], [3.181, 6.99, 6.742], [1.8, 6.663, 9.164], [0.522, 5.616, 8.571], [4.098, 9.515, 7.363], [0.352, 8.657, 10.58], [2.968, 8.724, 13.549], [2.936, 9.624, 8.514], [5.341, 8.984, 8.252], [10.031, 4.957, 6.192], [1.614, 2.185, 12.288], [1.696, 6.51, 6.341], [0.551, 3.323, 12.698], [3.928, 9.218, 11.043], [3.113, 9.406, 16.19], [3.284, 7.019, 8.376], [5.412, 4.876, 8.248], [4.037, 9.544, 12.639], [0.198, 1.912, 9.738], [5.418, 5.221, 11.318], [1.871, 3.975, 6.931], [3.996, 3.116, 11.909], [6.883, 3.196, 5.967], [1.232, 6.154, 11.903], [3.109, 1.771, 11.838], [3.531, 8.483, 6.24], [0.544, 4.692, 11.791], [0.426, 2.668, 5.207], [2.836, 8.256, 15.092], [5.512, 3.273, 8.362], [0.095, 1.511, 8.194], [0.89, 7.986, 9.203], [8.015, 5.187, 10.984], [1.915, 6.181, 13.396], [2.805, 9.009, 18.711], [6.562, 4.777, 5.837], [5.514, 9.119, 13.119], [8.145, 9.225, 12.952], [8.574, 10.151, 9.264], [9.449, 0.382, 8.096], [4.343, 6.039, 6.162], [8.344, 2.953, 5.359], [6.875, 8.312, 13.406], [5.708, 2.944, 9.912], [6.927, 6.878, 12.634], [0.892, 5.282, 7.032], [4.426, 1.811, 6.12], [4.299, 2.592, 7.543], [5.72, 2.302, 5.272], [7.4, 1.839, 24.363], [0.162, 9.035, 16.752], [2.147, 0.696, 24.783], [0.686, 8.368, 20.522], [3.899, 1.846, 24.363], [2.269, 6.207, 10.646], [0.492, 3.368, 20.522], [2.144, 5.949, 24.791], [0.396, 3.099, 22.784], [9.147, 8.389, 24.732], [2.963, 1.803, 17.373], [5.346, 8.67, 19.084], [3.881, 8.736, 20.576], [5.652, 0.696, 24.786], [5.64, 9.623, 21.251], [2.083, 1.906, 20.38], [5.726, 2.035, 17.477], [6.933, 8.042, 20.675], [0.113, 7.496, 18.506], [0.394, 5.625, 22.976], [3.894, 7.099, 24.36], [3.787, 5.633, 20.248], [9.147, 9.757, 23.254], [2.123, 0.528, 18.826], [6.027, 0.228, 18.825], [9.69, 3.877, 16.794], [7.894, 2.791, 16.94], [7.885, 1.074, 18.161], [9.144, 5.947, 24.793], [0.396, 1.842, 24.364], [5.648, 9.76, 23.258], [2.426, 7.16, 20.695], [5.646, 5.952, 24.79], [0.355, 9.857, 19.055], [9.271, 4.368, 21.206], [0.252, 2.052, 18.63], [7.399, 0.374, 22.965], [5.646, 3.138, 24.738], [9.148, 3.134, 24.746], [2.146, 9.763, 23.254], [2.144, 8.39, 24.726], [0.396, 8.351, 22.773], [7.397, 7.096, 24.363], [0.396, 0.378, 22.968], [9.146, 4.506, 23.271], [7.406, 3.097, 22.784], [5.643, 8.392, 24.732], [9.024, 1.999, 20.639], [3.898, 8.351, 22.774], [8.662, 8.906, 16.932], [9.158, 0.326, 19.568], [6.1, 1.808, 20.302], [7.842, 3.928, 18.638], [4.196, 8.134, 17.428], [4.085, 0.589, 19.585], [7.402, 8.346, 22.776], [3.896, 5.624, 22.977], [9.448, 9.445, 21.125], [3.9, 0.377, 22.97], [5.647, 4.512, 23.268], [2.149, 3.137, 24.738], [8.376, 6.754, 19.945], [2.235, 4.369, 21.097], [9.756, 5.953, 14.464], [0.395, 7.098, 24.36], [3.947, 6.387, 18.431], [4.118, 2.46, 20.745], [9.146, 0.691, 24.784], [0.254, 4.931, 19.22], [7.399, 5.623, 22.976], [2.144, 4.51, 23.267], [3.899, 3.099, 22.781], [3.972, 3.673, 19.048], [3.85, 7.113, 15.64], [6.999, 3.705, 15.505], [0.945, 0.349, 16.916], [5.221, 6.976, 20.877], [5.191, 4.269, 21.118], [2.077, 9.713, 21.1], [9.371, 5.979, 18.47], [7.024, 8.018, 15.013], [1.279, 7.756, 15.528], [8.948, 0.19, 13.955], [7.549, 3.38, 20.547], [4.244, 3.146, 17.234], [7.565, 9.603, 19.537], [7.469, 0.104, 15.19], [0.936, 3.731, 14.244], [9.359, 1.646, 15.818], [8.626, 2.829, 10.318], [5.96, 9.509, 16.954], [10.151, 9.589, 14.827], [0.443, 2.354, 16.638], [0.975, 5.598, 14.994], [7.964, 4.529, 13.644]]}, "structure_after_r2SCAN": {"cell_angstrom": [10.5, 10.5, 30.0], "elements": "O O O O O Si Si O Si Si Si Si O O O O O O Si O O O Si O Si Si O Si Si O O O O O O Si O O O O Si O O O O Si Si Si O O O Si Si Si O O O O O O O Si O O O Si O O Si Si O O Hf Hf O Hf Hf O Hf O O O O O Hf O O O O Hf O O Hf Hf Hf Hf Hf O Hf O O Hf Hf O O O O O O O O Hf O O Hf O Hf O O O O O Hf O O Hf O O O O O Hf O O O O Hf O Hf O O O Hf O O O O O O O O Te O O Te Te Te O O O O La O O Te Te La", "tags": "11100010101011010011110001001100010111001110101101010011110111000111000021212112221112111112212111112221211122222222222121111112212221112112122211111111111111111111111", "positions_angstrom": [[7.73, 0.726, 10.029], [1.534, 9.742, 10.871], [0.325, 7.44, 11.698], [3.056, 2.138, 5.329], [9.836, 2.84, 7.622], [6.588, 8.017, 8.578], [7.505, 9.212, 16.009], [6.633, 6.939, 7.374], [2.931, 10.043, 10.083], [5.746, 5.693, 6.886], [5.468, 3.581, 11.417], [9.728, 3.36, 6.067], [9.499, 9.357, 10.389], [3.758, 0.592, 12.815], [7.892, 8.933, 8.424], [3.2, 1.132, 10.318], [4.562, 0.267, 6.496], [6.863, 2.815, 7.562], [6.747, 6.14, 11.093], [9.536, 2.862, 12.581], [6.716, 3.1, 12.284], [6.487, 7.31, 10.023], [1.737, 2.535, 6.162], [1.404, 1.349, 7.239], [3.181, 6.99, 6.742], [1.811, 6.649, 9.149], [0.522, 5.616, 8.571], [4.098, 9.515, 7.363], [0.393, 8.635, 10.571], [3.141, 8.603, 13.448], [2.936, 9.624, 8.514], [5.341, 8.984, 8.252], [10.031, 4.957, 6.192], [1.633, 2.134, 12.26], [1.696, 6.51, 6.341], [0.583, 3.296, 12.633], [4.027, 9.225, 10.986], [3.433, 9.328, 16.036], [3.284, 7.019, 8.376], [5.412, 4.876, 8.248], [4.155, 9.524, 12.581], [0.196, 1.9, 9.741], [5.413, 5.21, 11.301], [1.871, 3.975, 6.931], [4.017, 3.089, 11.928], [6.883, 3.196, 5.967], [1.279, 6.129, 11.875], [3.139, 1.739, 11.828], [3.531, 8.483, 6.24], [0.571, 4.674, 11.746], [0.426, 2.668, 5.207], [3.072, 8.15, 15.0], [5.512, 3.273, 8.362], [0.095, 1.511, 8.194], [0.91, 7.977, 9.188], [8.007, 5.178, 10.933], [1.987, 6.12, 13.349], [3.084, 8.935, 18.568], [6.562, 4.777, 5.837], [5.662, 9.183, 13.048], [8.295, 9.153, 12.888], [8.594, 10.131, 9.264], [9.449, 0.382, 8.096], [4.343, 6.039, 6.162], [8.344, 2.953, 5.359], [6.98, 8.312, 13.345], [5.709, 2.932, 9.91], [6.953, 6.864, 12.6], [0.892, 5.282, 7.032], [4.426, 1.811, 6.12], [4.299, 2.592, 7.543], [5.72, 2.302, 5.272], [7.641, 1.766, 24.225], [0.375, 8.961, 16.64], [2.388, 0.622, 24.644], [0.93, 8.291, 20.404], [4.14, 1.773, 24.224], [2.305, 6.186, 10.618], [0.75, 3.285, 20.372], [2.385, 5.876, 24.652], [0.638, 3.026, 22.646], [9.388, 8.316, 24.594], [3.246, 1.704, 17.252], [5.633, 8.551, 18.968], [4.127, 8.631, 20.435], [5.893, 0.622, 24.648], [5.875, 9.55, 21.109], [2.326, 1.82, 20.266], [5.982, 1.97, 17.386], [7.161, 7.952, 20.535], [0.333, 7.411, 18.362], [0.635, 5.551, 22.838], [4.136, 7.026, 24.222], [4.022, 5.548, 20.117], [9.388, 9.684, 23.116], [2.387, 0.444, 18.694], [6.276, 0.156, 18.757], [9.948, 3.757, 16.682], [8.145, 2.678, 16.816], [8.131, 0.982, 18.05], [9.386, 5.874, 24.655], [0.637, 1.769, 24.225], [5.889, 9.687, 23.119], [2.653, 7.078, 20.556], [5.888, 5.878, 24.652], [0.61, 9.768, 18.919], [9.524, 4.294, 21.065], [0.531, 1.965, 18.491], [7.64, 0.301, 22.827], [5.887, 3.064, 24.599], [9.389, 3.061, 24.608], [2.387, 9.69, 23.116], [2.385, 8.317, 24.588], [0.637, 8.277, 22.635], [7.638, 7.023, 24.224], [0.637, 0.304, 22.83], [9.388, 4.433, 23.133], [7.647, 3.024, 22.646], [5.884, 8.318, 24.594], [9.261, 1.931, 20.496], [4.139, 8.278, 22.636], [8.866, 8.859, 16.829], [9.415, 0.245, 19.441], [6.352, 1.762, 20.205], [8.129, 3.806, 18.525], [4.469, 8.058, 17.302], [4.332, 0.515, 19.469], [7.643, 8.273, 22.638], [4.137, 5.55, 22.839], [9.719, 9.391, 20.997], [4.141, 0.304, 22.832], [5.888, 4.438, 23.13], [2.39, 3.064, 24.6], [8.611, 6.675, 19.785], [2.466, 4.293, 20.958], [9.875, 5.942, 14.521], [0.636, 7.025, 24.222], [4.204, 6.317, 18.318], [4.36, 2.38, 20.624], [9.387, 0.617, 24.646], [0.5, 4.857, 19.08], [7.64, 5.55, 22.838], [2.385, 4.437, 23.128], [4.14, 3.026, 22.642], [4.193, 3.587, 18.91], [4.078, 6.994, 15.531], [7.208, 3.666, 15.463], [1.204, 0.249, 16.773], [5.45, 6.895, 20.766], [5.4, 4.2, 20.985], [2.323, 9.628, 20.958], [9.619, 5.893, 18.338], [7.14, 8.009, 14.949], [1.522, 7.68, 15.493], [9.169, 0.093, 13.845], [7.81, 3.319, 20.41], [4.499, 3.058, 17.109], [7.819, 9.541, 19.457], [7.697, 0.073, 15.083], [0.998, 3.711, 14.166], [9.624, 1.534, 15.698], [8.59, 2.801, 10.295], [6.189, 9.515, 16.882], [10.356, 9.476, 14.698], [0.706, 2.259, 16.504], [1.1, 5.524, 14.956], [8.04, 4.572, 13.587]]}, "run_times": ["melt and quench of 2 cells with the learned potential PET-MAD, 64 runs (167 atoms): 2,096 to 5,328 s each on 4 vCPUs (AMD EPYC, Intel Xeon).", "r²SCAN relaxation, 128 runs (167 atoms): 142 to 1,165 s each on 16 vCPUs (AMD EPYC, Intel Xeon).", "HSE06 single point, 4 runs (167 atoms): 651 to 1,505 s each on 16 vCPUs (AMD EPYC, Intel Xeon)."]}